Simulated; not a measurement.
{"material": "amorphous LaAlO₃", "defect": "Fe in place of Al", "method": "These results are calculated by density functional theory, in the hybrid HSE06 unless a key names another functional. The film is modelled by 6 periodic cells, with no surface, which were chosen from 8 for a low energy and a wide gap. First the learned potential PET-MAD-S 1.6 quenched them from the melt at about 60 K/ps, with springs to keep hot anions from pairing. r²SCAN then aged each by keeping whichever of over 100 local disturbances lowered it, and r²SCAN+rVV10 relaxed it to zero stress. Plain r²SCAN then relaxed its atoms once more. Each site is a random Al atom of a cell. The film only relaxes about the defect, and isn't melted or annealed with it, so an impurity that was there during growth may be bonded otherwise. Our plane-wave PAW DFT code relaxed each charge at fixed volume and spin, first in r²SCAN (500 eV) from distorted starts and from the neighbouring charges' structures, and then in HSE06 (450 eV) from the best of those, at the k-point (¼, ¼, ¼), with Γ too for the band edges. Spin–orbit coupling and zero-point motion are left out. Charged cells have Kumagai and Oba's correction, and vertical levels that of Gake et al., both in our own code, with the film's dielectric constants from perturbation theory in r²SCAN, at Γ in one to three of its cells.", "known_error": "In our tests, mostly on vacancies, H and main-group guests in oxides and nitrides, a site's thermodynamic level in HSE06 moved by 0.05 eV in VASP at the same structures (root mean square), by 0.2 in a cell four times as large, and by 0.2 with 60% more starts, which moved a mean of six sites by 0.1. Most hardly moved, and a few by 1 eV or more. Those starts moved HSE06's vertical levels by 0.4 eV, and formation energies in both HSE06 and r²SCAN by 0.2, apart from two sites in Si₃N₄. Where we compared them, HSE06's gaps of such cells lay from about 1.5 eV under measured ones (SiO₂ and AlN) to about 1 over (Nb₂O₅), so whether a level near an edge is in a real film's gap isn't settled.", "check_against_measurements": "In HSE06, eleven vertical levels in amorphous oxides were 0.9 eV from measured absorption, photoemission and detrapping energies (root mean square), which misses our bar of 0.6, though an absorption also has the attraction that these leave out. The error in a change was 1.2 eV, against 2.1 for predicting none. HSE06's thermodynamic levels in two silicate glasses failed against redox potentials in melts: under 80% of pairs were in order, and changes were worse than predicting none. A melt compensates each charge and these cells don't, and the errors follow the defect's charge, by about 1 eV for each unit.", "definitions": "A level is the Fermi level at which two relaxed charges are equal in energy, whatever barrier lies between them. A vertical level keeps the atoms of its first charge, and has no attraction between electron and hole. Each method's edges are its own highest filled and lowest empty levels of the same cell with nothing added. They can be tail states, and they and the film's own traps can lie on the miscoordinated atoms that a fast quench leaves. U is the level at which a charge gains an electron less that at which it loses one. It is given only at sites where every carrier is on or beside the defect, and the spin on the Fe changes in both steps with no bond between anions made or broken, so its mean needn't be the difference of the mean levels. A carrier counts as spread if under about half of it lies in a sphere of 15 atoms' volume. So small a cell can't hold a shallow, hydrogen-like state. A state with no unpaired electron is spin-restricted. Each method has its own state of each charge, which is the lowest that it found, except that one with a spread carrier has to be 0.7 eV lower to count, and one with a carrier trapped elsewhere 0.5 eV. Charges that weren't tried can be lower, as the film itself can trap further carriers. A bond is any contact within 0.45 Å of the covalent radii's sum that no third atom bridges at over 80°. Formation energies have the Fermi level at the method's own valence edge, and exchange atoms with bcc Fe and fcc Al. They leave out what the glass itself gained, where undoing the defect shows a gain. If the Fe held all the change, its formal valence would be the charge plus 3. An atom's spin or share is that in its Voronoi cell.", "charges_tried": ["+1", "0", "−1", "−2"], "site": "4 of 6", "place_angstrom": [9.3, 8.89, 8.03], "bonds_of_the_Al_that_was_there_in_r2scan": "O at 1.74, O at 1.74, O at 1.76, O at 1.80 Å", "the_host_cells_atoms_by_number_of_bonds_in_r2scan": {"Al": {"4": 18, "5": 3}, "La": {"5": 1, "6": 6, "7": 10, "8": 4}, "O": {"3": 24, "4": 37, "5": 2}}, "structure_before_relaxing_made_from_the_r2scan_host": {"lattice_angstrom": [[11.902, 0.351, 0.035], [0.346, 11.219, -0.423], [0.026, -0.409, 11.36]], "positions_angstrom": {"Al1": [11.75, 7.16, 7.25], "Al2": [11.86, 4.49, 6.2], "Al3": [4.35, 1.67, 6.8], "Al4": [8.43, 8.56, 0.82], "Al5": [2.98, 4.96, 9.39], "Al6": [7.0, 9.37, 9.69], "Al7": [3.85, 4.18, 2.3], "Al8": [6.9, 2.57, 5.66], "Al9": [3.5, 7.81, 3.26], "Al10": [11.81, 8.93, 9.89], "Al11": [4.44, 10.61, 8.64], "Al12": [4.52, 2.49, 10.44], "Al13": [7.47, 3.2, 0.11], "Al14": [6.92, 3.77, 2.6], "Al15": [9.24, 3.97, 4.76], "Al16": [11.14, 1.96, 3.05], "Al17": [2.06, 10.48, 10.51], "Al18": [3.44, 1.39, 0.8], "Al19": [4.9, 1.44, 3.65], "Al20": [9.99, 2.93, 9.36], "La21": [5.13, 9.78, 1.43], "La22": [1.77, 1.89, 4.65], "La23": [2.36, 7.33, 0.39], "La24": [8.06, 5.72, 7.54], "La25": [3.8, 4.68, 5.91], "La26": [9.76, 8.42, 4.97], "La27": [6.03, 10.13, 5.41], "La28": [9.62, 0.05, 11.1], "La29": [11.67, 9.86, 2.2], "La30": [1.97, 9.15, 6.77], "La31": [8.18, 0.57, 3.15], "La32": [9.5, 5.98, 2.02], "La33": [11.05, 5.88, 10.09], "La34": [6.25, 5.96, 11.46], "La35": [5.01, 7.25, 8.21], "La36": [10.38, 0.74, 6.16], "La37": [7.34, 1.38, 8.5], "La38": [1.22, 1.65, 8.37], "La39": [0.93, 6.02, 3.69], "La40": [6.2, 6.78, 4.0], "La41": [1.05, 3.59, 0.58], "O42": [6.67, 6.02, 9.24], "O43": [5.27, 9.36, 9.53], "O44": [6.36, 11.12, 3.05], "O45": [8.87, 2.27, 10.58], "O46": [7.46, 8.31, 5.11], "O47": [4.96, 0.54, 7.99], "O48": [7.23, 2.28, 1.58], "O49": [0.37, 2.91, 2.79], "O50": [3.19, 5.73, 7.82], "O51": [6.2, 2.88, 10.28], "O52": [7.64, 4.69, 0.99], "O53": [12.26, 10.57, 10.26], "O54": [4.11, 6.01, 10.33], "O55": [9.74, 10.0, 6.77], "O56": [2.66, 10.66, 8.82], "O57": [8.08, 4.72, 3.63], "O58": [3.86, 3.14, 0.79], "O59": [9.28, 10.05, 1.13], "O60": [11.23, 5.34, 0.81], "O61": [9.39, 4.5, 8.97], "O62": [1.52, 5.15, 10.35], "O63": [2.8, 2.41, 6.84], "O64": [12.05, 8.43, -0.02], "O65": [2.43, 5.17, 1.93], "O66": [9.97, 7.36, 7.38], "O67": [11.64, 3.03, 9.91], "O68": [3.3, 3.22, 9.47], "O69": [9.7, 1.56, 8.29], "O70": [3.51, 6.43, 4.32], "O71": [8.2, 3.64, 6.13], "O72": [6.38, 2.58, 3.97], "O73": [10.9, 7.7, 3.02], "O74": [7.8, 10.93, 9.62], "O75": [3.91, 0.74, 2.31], "O76": [11.94, 5.48, 7.62], "O77": [9.17, 7.18, 0.04], "O78": [2.93, 9.75, 0.13], "O79": [1.45, 4.36, 5.23], "O80": [5.48, 4.82, 2.44], "O81": [4.25, 0.88, 5.23], "O82": [11.83, 2.78, 6.47], "O83": [4.68, 8.94, 3.89], "O84": [0.63, 7.84, 8.44], "O85": [10.08, 10.42, 3.91], "O86": [5.85, 6.05, 6.28], "O87": [10.1, 9.11, 9.56], "O88": [4.31, 0.71, 10.6], "O89": [1.86, 8.15, 2.77], "O90": [4.45, 7.54, 1.73], "O91": [7.6, 8.51, 8.27], "O92": [3.75, 3.02, 3.64], "O93": [6.97, 8.97, -0.08], "O94": [0.71, -0.14, 6.87], "O95": [4.27, 9.36, 7.08], "O96": [5.56, 2.94, 6.74], "O97": [7.63, 7.64, 2.16], "O98": [1.78, 1.26, 0.33], "O99": [10.35, 1.06, 1.81], "O100": [12.06, 0.73, 3.94], "O101": [12.3, 7.82, 5.73], "O102": [7.41, 0.93, 6.06], "O103": [10.54, 5.09, 5.1], "O104": [9.74, 2.4, 4.11], "Fe105": [9.3, 8.89, 8.03]}}, "gap_in_hse06_ev": 5.37, "gap_in_r2scan_ev": 4.31, "levels": [{"charges": "+1/0", "above_valence_edge_in_hse06_ev": 0.95, "below_conduction_edge_in_hse06_ev": 4.43, "above_valence_edge_in_r2scan_ev": 0.79}, {"charges": "0/−1", "above_valence_edge_in_hse06_ev": 3.42, "below_conduction_edge_in_hse06_ev": 1.95, "above_valence_edge_in_r2scan_ev": 2.84}, {"charges": "−1/−2", "above_valence_edge_in_hse06_ev": 4.81, "below_conduction_edge_in_hse06_ev": 0.56, "above_valence_edge_in_r2scan_ev": 3.74}], "vertical_levels": [{"from_charge": "+1", "to_charge": "0", "above_valence_edge_in_hse06_ev": 2.54, "below_conduction_edge_in_hse06_ev": 2.84}, {"from_charge": "0", "to_charge": "+1", "above_valence_edge_in_hse06_ev": -0.15, "below_conduction_edge_in_hse06_ev": 5.53, "notes_on_hse06": ["Here it lies within the valence band."]}, {"from_charge": "0", "to_charge": "−1", "above_valence_edge_in_hse06_ev": 5.03, "below_conduction_edge_in_hse06_ev": 0.34}, {"from_charge": "−1", "to_charge": "0", "above_valence_edge_in_hse06_ev": 1.56, "below_conduction_edge_in_hse06_ev": 3.81}, {"from_charge": "−2", "to_charge": "−1", "above_valence_edge_in_hse06_ev": 3.32, "below_conduction_edge_in_hse06_ev": 2.06}], "u_by_charge_in_hse06_ev": {"0": 2.48, "−1": 1.39}, "states_in_hse06": [{"charge": "+1", "unpaired_electrons": 4, "carriers": "on or beside the defect", "lowest_of_the_charges_tried_at_fermi_levels": "below 0.95 eV", "formation_energy_in_r2scan_ev": 3.56, "correction_included_in_hse06_ev": 0.19, "bonds_of_the_added_Fe": "O at 1.72, O at 1.82, O at 1.85, O at 1.88, O at 2.10 Å", "atoms_with_most_spin": [{"atom": "Fe105", "spin": 3.43}, {"atom": "O87", "spin": 0.21, "from_the_added_atom_angstrom": 1.9, "bonds": "Al at 1.74, Fe at 1.88, La at 2.41 Å"}, {"atom": "O55", "spin": 0.19, "from_the_added_atom_angstrom": 1.7, "bonds": "Fe at 1.72, La at 2.51, La at 2.52 Å"}, {"atom": "O91", "spin": 0.11, "from_the_added_atom_angstrom": 1.8, "bonds": "Al at 1.77, Fe at 1.82, La at 2.59, La at 2.84 Å"}], "other_minima": [{"uncorrected_energy_over_this_in_hse06_ev": 0.54, "unpaired_electrons": 2}], "unpaired_electrons_tried_in_either_method": [0, 2, 4], "starts": {"HSE06": 3, "r²SCAN": 13}, "largest_force_ev_per_angstrom": 0.047, "relaxed_positions_of_atoms_that_moved_over_0.15_angstrom": {"Al6": [7.0, 9.2, 9.68], "O42": [6.57, 5.89, 9.28], "O45": [8.86, 2.11, 10.54], "O66": [9.9, 7.52, 7.34], "O69": [9.65, 1.67, 8.16], "O74": [8.07, 10.51, 9.12], "O76": [11.77, 5.58, 7.61], "O87": [10.18, 9.02, 9.66], "O91": [7.62, 8.12, 8.42], "Fe105": [9.15, 9.05, 8.08]}}, {"charge": "0", "unpaired_electrons": 5, "carriers": "on or beside the defect", "lowest_of_the_charges_tried_at_fermi_levels": "above 0.95 eV and below 3.42 eV", "formation_energy_in_r2scan_ev": 4.35, "bonds_of_the_added_Fe": "O at 1.82, O at 1.85, O at 1.88, O at 1.93 Å", "atoms_with_most_spin": [{"atom": "Fe105", "spin": 4.16}, {"atom": "O55", "spin": 0.26, "from_the_added_atom_angstrom": 1.8, "bonds": "Fe at 1.82, La at 2.38, La at 2.40 Å"}, {"atom": "O91", "spin": 0.18, "from_the_added_atom_angstrom": 1.9, "bonds": "Al at 1.77, Fe at 1.88, La at 2.69, La at 2.88 Å"}, {"atom": "O87", "spin": 0.17, "from_the_added_atom_angstrom": 1.9, "bonds": "Al at 1.74, Fe at 1.85, La at 2.40 Å"}], "unpaired_electrons_tried_in_either_method": [1, 3, 5], "starts": {"HSE06": 2, "r²SCAN": 15}, "largest_force_ev_per_angstrom": 0.037, "relaxed_positions_of_atoms_that_moved_over_0.15_angstrom": {"O91": [7.44, 8.42, 8.26]}}, {"charge": "−1", "unpaired_electrons": 4, "carriers": "on or beside the defect", "lowest_of_the_charges_tried_at_fermi_levels": "above 3.42 eV and below 4.81 eV", "formation_energy_in_r2scan_ev": 7.19, "correction_included_in_hse06_ev": -0.01, "bonds_of_the_added_Fe": "O at 1.90, O at 1.93, O at 2.08, O at 2.12 Å", "atoms_with_most_spin": [{"atom": "Fe105", "spin": 3.63}, {"atom": "O55", "spin": 0.12, "from_the_added_atom_angstrom": 1.9, "bonds": "Fe at 1.90, La at 2.31, La at 2.44, La at 2.78 Å"}], "unpaired_electrons_tried_in_either_method": [0, 2, 4], "starts": {"HSE06": 1, "r²SCAN": 17}, "largest_force_ev_per_angstrom": 0.028, "relaxed_positions_of_atoms_that_moved_over_0.15_angstrom": {"Al4": [8.92, 8.86, -0.08], "Al6": [6.92, 9.72, 9.6], "Al7": [3.85, 4.04, 2.34], "Al10": [11.68, 8.9, 10.02], "Al11": [4.28, 10.57, 8.59], "Al18": [3.5, 1.22, 0.84], "La21": [5.7, 9.55, 1.66], "La27": [6.13, 10.04, 5.56], "La28": [9.64, 0.26, 11.1], "La30": [1.63, 9.3, 6.88], "La32": [9.38, 6.22, 1.97], "La33": [11.09, 5.73, 10.08], "La34": [6.42, 6.14, 11.33], "La35": [4.84, 7.27, 8.19], "La37": [7.24, 1.27, 8.55], "La38": [1.3, 1.8, 8.35], "O42": [6.8, 6.5, 9.07], "O44": [6.54, 11.01, 3.24], "O46": [7.57, 8.19, 5.15], "O53": [12.13, 10.57, 10.17], "O55": [10.78, 9.97, 6.72], "O56": [2.51, 10.83, 8.79], "O64": [11.93, 8.42, 0.12], "O65": [2.43, 5.03, 2.0], "O74": [7.71, 11.23, 10.04], "O75": [4.22, 0.52, 2.22], "O77": [9.14, 7.14, -0.1], "O78": [2.67, 9.58, -0.17], "O80": [5.44, 4.72, 2.61], "O83": [4.83, 8.83, 3.96], "O84": [0.45, 7.78, 8.58], "O87": [9.9, 9.05, 9.86], "O91": [7.5, 9.75, 7.9], "O92": [3.74, 2.81, 3.63], "O93": [7.2, 9.08, -0.36], "O94": [0.94, 0.12, 6.69], "O95": [4.0, 9.32, 7.14], "O97": [7.21, 7.55, 2.06], "O98": [1.78, 1.16, 0.5], "Fe105": [9.39, 9.36, 7.87]}}, {"charge": "−2", "unpaired_electrons": 3, "carriers": "on or beside the defect", "lowest_of_the_charges_tried_at_fermi_levels": "above 4.81 eV", "formation_energy_in_r2scan_ev": 10.94, "correction_included_in_hse06_ev": 0.18, "bonds_of_the_added_Fe": "O at 1.90, O at 1.91, O at 2.27 Å", "atoms_with_most_spin": [{"atom": "Fe105", "spin": 3.09}], "other_minima": [{"uncorrected_energy_over_this_in_hse06_ev": 0.59, "unpaired_electrons": 5, "carriers": "some trapped elsewhere in the film"}], "unpaired_electrons_tried_in_either_method": [1, 3, 5], "starts": {"HSE06": 2, "r²SCAN": 22}, "largest_force_ev_per_angstrom": 0.046, "relaxed_positions_of_atoms_that_moved_over_0.15_angstrom": {"Al4": [8.89, 8.85, -0.08], "Al6": [6.89, 9.7, 9.62], "Al10": [11.63, 8.9, 10.02], "Al11": [4.28, 10.59, 8.58], "Al17": [1.9, 10.52, 10.44], "Al18": [3.48, 1.23, 0.82], "La21": [5.7, 9.55, 1.65], "La26": [9.86, 8.45, 5.13], "La27": [6.1, 10.05, 5.57], "La28": [9.59, 0.2, 11.13], "La30": [1.57, 9.3, 6.92], "La32": [9.38, 6.24, 1.99], "La34": [6.41, 6.11, 11.34], "La35": [4.83, 7.29, 8.21], "La37": [7.34, 1.15, 8.51], "La38": [1.28, 1.83, 8.34], "O42": [6.77, 6.49, 9.1], "O44": [6.51, 11.02, 3.24], "O53": [12.11, 10.57, 10.13], "O55": [10.94, 9.96, 6.81], "O56": [2.5, 10.85, 8.79], "O64": [11.92, 8.45, 0.14], "O66": [9.87, 7.28, 7.25], "O69": [9.68, 1.7, 8.19], "O74": [7.66, 11.2, 10.1], "O75": [4.2, 0.53, 2.21], "O78": [2.65, 9.59, -0.18], "O80": [5.45, 4.73, 2.56], "O83": [4.82, 8.84, 3.95], "O84": [0.41, 7.68, 8.63], "O87": [9.87, 9.05, 9.88], "O90": [4.35, 7.65, 1.71], "O91": [7.42, 9.72, 7.91], "O92": [3.75, 2.82, 3.61], "O93": [7.16, 9.04, -0.35], "O94": [0.98, 0.13, 6.68], "O95": [4.01, 9.34, 7.15], "O97": [7.19, 7.53, 2.06], "O98": [1.76, 1.16, 0.49], "O101": [12.36, 7.69, 5.82], "Fe105": [9.33, 9.69, 7.78]}}]}